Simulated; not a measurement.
{"formula": "NbPd6Al", "space_group": "P4/mmm", "property": "electric field gradients and quadrupole couplings", "method": {"name": "r²SCAN", "program": "our DFT code", "known_error": "In our tests on 74 crystals, 83 quadrupole couplings of various elements lay typically 10% from the measured ones, and within 25% four times in five, though small ones can be far off."}, "notes": ["The gradients are for atoms at rest. Vzz is the tensor's principal value of largest size. A coupling is the size of eQVzz/h, for the isotope's tabulated quadrupole moment Q (Stone, IAEA, INDC(NDS)-0833, 2021). A site's number counts its element's sites in the structure's order."], "caution": "Some of these results are doubtful; see the notes after them.", "structure": {"cell": {"a": 3.908, "c": 7.795}, "sites": [["Nb", "1a", 0, 0, 0], ["Pd", "1c", 0.5, 0.5, 0], ["Pd", "1d", 0.5, 0.5, 0.5], ["Pd", "4i", 0, 0.5, 0.2495], ["Al", "1b", 0, 0, 0.5]], "relaxed_in": "r²SCAN", "starting_structure": "a calculated one from the Alexandria database"}, "values": {"sites": {"Nb": {"Vzz_1e21_V_per_m2": 1.47, "asymmetry": 0.0, "isotope": "93Nb", "quadrupole_coupling_size_MHz": 11.4, "highest_NQR_line_MHz": 1.9}, "Pd1": {"Vzz_1e21_V_per_m2": -8.65, "asymmetry": 0.0, "isotope": "105Pd", "quadrupole_coupling_size_MHz": 138, "highest_NQR_line_MHz": 41.4}, "Pd2": {"Vzz_1e21_V_per_m2": -7.5, "asymmetry": 0.0, "isotope": "105Pd", "quadrupole_coupling_size_MHz": 120, "highest_NQR_line_MHz": 35.9}, "Pd3": {"Vzz_1e21_V_per_m2": -8.53, "asymmetry": 0.17, "isotope": "105Pd", "quadrupole_coupling_size_MHz": 136, "highest_NQR_line_MHz": 40.6}, "Al": {"Vzz_1e21_V_per_m2": -0.01}}}, "ground_state": {"method": "r²SCAN", "program": "our DFT code", "energy_above_hull_meV_per_atom": 0, "magnetic_order": "none"}, "notes_on_the_results": {"notes": ["At Al, a coarser mesh of k-points changes the gradient by 60%.", "By Löwdin's projections, Al's p orbital along the axis of Vzz holds 0.72 electrons, and the two across it 0.68 each on average. These counts move charge from anions to cations, so they compare only between sites with like neighbours, and to about 0.03 electron. In our tests an imbalance of under 0.2 electron followed the gradient poorly.", "The gradient at Pd1, Pd2 and Pd3 is what is left of large parts that cancel. In our repeats of gradients over 0.3 × 10²¹ V/m² that passed our other checks, our DFT code's and VASP's sizes differed by over a quarter at 3 of 36 sites of Pd and 12 of 55 of Pt.", "At Nb, Pd1, Pd2 and Pd3, a coarser mesh of k-points may change the gradient by up to a quarter, or by 0.04 × 10²¹ V/m² where it is small.", "At Al the asymmetry comes out as 0.00, with Vzz along c, and 27Al's coupling and highest NQR line as 0.034 and 0.01 MHz. Only Vzz is given as a value, and it shows only that the gradient is near zero, since in a metal so small a one may be mostly the k-mesh's noise."]}, "run_times": {"this_property": ["Our DFT code, r²SCAN single point with electric field gradients (8 atoms, 3,150 k-points): 14 s on 16 vCPUs (AMD EPYC).", "Our DFT code, r²SCAN single point with electric field gradients (8 atoms, 1,536 k-points): 31 s on 4 vCPUs (AMD EPYC).", "Our DFT code, r²SCAN single point (8 atoms, 810 k-points): 23 s on 4 vCPUs (AMD EPYC).", "Together these used 7.3 vCPU-minutes."]}}